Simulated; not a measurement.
{"formula": "Hf2NbCu", "space_group": "P4/mmm", "property": "Bader charges", "method": {"name": "r²SCAN, with Bader's analysis of the density", "program": "our DFT code", "known_error": "In our tests on over 100 crystals, our DFT code's and VASP's mean charges of an element differed by 0.01 e in the median, and by about 0.3 e at most, in perchlorates, where our DFT code's match a calculation with all the electrons."}, "notes": ["A Bader charge is not an oxidation state: in a salt it's usually smaller, and in an alloy it also counts how the atoms share the space.", "Our own script averages the atoms' charges, and gives any maximum of the density on a bond between two like atoms of a non-metal or metalloid to those atoms.", "Electrons between the atoms, as in an electride, count as an atom's unless the density has a maximum there.", "The values leave out spin–orbit coupling."], "structure": {"cell": {"a": 3.327, "c": 6.627}, "sites": [["Hf", "2g", 0, 0, 0.2575], ["Nb", "1c", 0.5, 0.5, 0], ["Cu", "1d", 0.5, 0.5, 0.5]], "relaxed_in": "r²SCAN", "starting_structure": "a calculated one from the Alexandria database"}, "values": {"mean_charges_e": {"Hf": 0.89, "Nb": -0.59, "Cu": -1.2}, "mean_basin_volumes_Å3": {"Hf": 16.8, "Nb": 20.9, "Cu": 18.9}}, "ground_state": {"method": "r²SCAN", "program": "our DFT code", "energy_above_hull_meV_per_atom": 107, "magnetic_order": "none"}, "run_times": {"this_property": ["Our DFT code, r²SCAN single point with Bader charges (4 atoms, 2,744 k-points): 29 s on 4 vCPUs (AMD EPYC)."]}}